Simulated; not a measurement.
{"formula": "Ga3AlO6", "space_group": "P-1", "property": "point defect", "of": {"defect": "interstitial Ga"}, "method": {"name": "DD-RSH-CAM supercell at one k-point, with the atoms held where r²SCAN left them after a search in PBEsol, and corrected for its size", "program": "VASP 6.6.1, with our DFT code for the band gap and the permittivities, and pydefect 0.10.1 for the correction", "known_error": "This sort of defect wasn't checked systematically, but donors' levels deeper than 0.1 eV were 0.4 eV from measured ones on average, and anion vacancies' 0.2 eV."}, "notes": ["Charges from +3 to +1 were calculated, in a supercell of 100 atoms whose images lie 10.4 Å apart. There, at one mean-value k-point, away from Γ, VASP relaxed nine defect structures with PBEsol, and then, with r²SCAN, the best at each charge that the defect held. A relaxation stops, often at its first step in the second functional, once it is predicted to gain under 4 meV more in the first or 8 meV in the second, and that gain is counted. One that runs out of steps may have up to 50 meV left. The size correction (after Kumagai and Oba) uses a static permittivity of 9.2 to 11.9 by axis.", "VASP then ran DD-RSH-CAM on four of the defect's structures and on the perfect cell, with the atoms held. Those are the states that were stable in r²SCAN or might become so, and the hybrid hasn't tested any other charge. The valence-band top is the perfect cell's highest level, moved by r²SCAN's step from its k-point to the true top, and the gap of 6.3 eV is DD-RSH-CAM's by our DFT code. DD-RSH-CAM's share of exact exchange falls from 100% at short range to 28% at long range, which is the inverse of the crystal's electronic permittivity, and is half way between at 0.3 Å.", "Each charge's spin was chosen in PBEsol, at a k-point that splits degenerate levels, so a higher one may be the true one. Only its likeliest places were calculated, so a lower one may have been missed. Only the nearest neighbours are listed, so longer bonds may be left out.", "The remaining notes are on the crystal's structure and ground state.", "The gap in r²SCAN is typically 20 to 30% too narrow, by our tests."], "caution": "Some of these results are doubtful; see the notes after them.", "values": {"host_band_gap_eV": 6.29, "stable_charges": [3, 2, 1, 0], "further_charges_may_be_stable": true, "transition_levels": [{"charges": "+3/+2", "above_valence_band_eV": 4.87, "below_conduction_band_eV": 1.42}, {"charges": "+2/+1", "above_valence_band_eV": 5.01, "below_conduction_band_eV": 1.27}, {"charges": "+1/0", "above_valence_band_eV": 6.25, "below_conduction_band_eV": 0.04, "kind": "shallow donor"}]}, "structure": {"cell": {"a": 6.001, "b": 6.244, "c": 6.498, "alpha": 71.31, "beta": 62.51, "gamma": 76.06}, "sites": [["Ga", "2i", 0.0764, 0.3186, 0.1892], ["Ga", "2i", 0.1054, 0.1787, 0.7049], ["Ga", "2i", 0.401, 0.8149, 0.2957], ["Al", "2i", 0.4206, 0.6808, 0.8207], ["O", "2i", 0.0618, 0.6551, 0.0613], ["O", "2i", 0.1294, 0.9929, 0.248], ["O", "2i", 0.2335, 0.3286, 0.3884], ["O", "2i", 0.2851, 0.6709, 0.6145], ["O", "2i", 0.3706, 0.998, 0.7633], ["O", "2i", 0.4497, 0.352, 0.9365]], "relaxed_in": "r²SCAN", "starting_structure": "an ordered model of a disordered alloy, made by putting other elements into a structure from the Materials Project or the Crystallography Open Database and relaxing it with the learned potential PET-OMat"}, "ground_state": {"method": "r²SCAN", "program": "our DFT code", "energy_above_hull_meV_per_atom": 3, "magnetic_order": "none"}, "notes_on_the_results": {"notes": ["As the Fermi level rises through the gap, the defect's charge goes from +3 to +2, then +1, then 0. (+3/+2) lies 4.87 eV above the valence-band top and 1.42 eV below the conduction-band bottom. (+2/+1) lies 5.01 eV above the valence-band top and 1.27 eV below the conduction-band bottom. (+1/0) is shallow: no supercell had that charge, and a hydrogen-like model with a calculated band mass of 0.31 free-electron masses binds it by roughly 0.039 eV. No negative state was found to be stable in the gap.", "Counting from the valence-band top, the study from r²SCAN's energies, in HSE06's gap of 4.6 eV, has (+3/+2) at 3.22 eV; (+2/+1) unsettled at 3.94 eV; (+1/0) shallow, about 0.039 eV from the conduction-band bottom by a hydrogen-like model. That puts (+3/+2) 1.41 eV below HSE06's conduction-band bottom. That study's energy at a charge of +2 isn't plain r²SCAN's, whose self-interaction tends to spread a carrier. The trapped electron's energy is taken from its orbital, as calculated in the same structure without that carrier. Not all of that study's levels are settled.", "At a charge of +3, it has 4 O at 1.80 to 2.00 Å, and one Ga atom has moved 1.6 Å away from it. At a charge of +2, with one unpaired electron and 38% of the atoms' spin on one Ga, it has 3 O at 1.84 to 1.90 Å, and one Ga atom has moved 1.4 Å away from it. At a charge of +1, it has 3 O at 1.81 to 2.10 Å, and one Ga atom has moved 1.4 Å away from it.", "With self-interaction taken out, the study in r²SCAN traps an electron 1.41 eV from the conduction-band bottom, at a charge of +2. Methods can differ by half an eV or more on such a carrier, even on one structure.", "No run was made at a charge of 0, so a deeper state there isn't ruled out. No run was made at a negative charge, since the search stops where PBEsol shows no level of the defect's own for more electrons, so such a state isn't ruled out.", "A shallow level's depth isn't the hybrid's own, since the model takes its mass and permittivity from the study in r²SCAN. The charge +2 is stable by only 0.07 eV, which is within this method's error, so it may not be stable at all. In our tests on nine oxides of Zn, Cd or main-group metals, DD-RSH-CAM's gap was always wider than the measured one, by 0.7 eV on average. So this gap may be too wide, and levels may lie nearer one edge or both than is given."]}, "run_times": {"this_property": ["Our DFT code, r²SCAN DFPT permittivity and Born charges with their ground state (20 atoms, 48 k-points, further k-points of its own for the field's response): 1.7 min on 4 vCPUs (Intel Xeon Platinum 8259CL).", "Our DFT code, RPA@r²SCAN dielectric matrix at one q-point with its ground state (20 atoms, 4 k-points, 848 empty bands, 150 eV screening cutoff): 17 s on 16 vCPUs (AMD EPYC).", "Our DFT code, DD-RSH-CAM single point (20 atoms, 3×3×3 k-mesh): 37 s on 16 vCPUs (AMD EPYC).", "Our DFT code, DD-RSH-CAM's screened stand-in single point with band energies (20 atoms, 3×3×3 k-mesh, bands at 2 k-points): 54 s on 16 vCPUs (AMD EPYC).", "Our DFT code, r²SCAN single point (20 atoms, 48 k-points): 13 s on 4 vCPUs (AMD EPYC).", "Our DFT code, HSE06 single point with band energies (20 atoms, 3×3×3 k-mesh, bands at 2 k-points): 47 s on 16 vCPUs (AMD EPYC).", "Our DFT code, r²SCAN single point with band energies (20 atoms, 100 k-points, bands at 4 k-points): 10 s on 16 vCPUs (AMD EPYC).", "Our DFT code, r²SCAN DFPT Γ-point phonons, permittivity and Born charges with their ground state (20 atoms, 48 k-points, further k-points of its own for the field's response): 53 s on 16 vCPUs (AMD EPYC).", "pydefect, finite-size charge corrections, 21 runs: 2 to 9 s each on 4 vCPUs, summing to 66 s.", "Its runs, timed or not, include those on the perfect crystal, and the semilocal search for the defect's structures."]}}